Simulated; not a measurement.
{"material": "amorphous SiO₂/largely crystalline HfO₂ with an oxide layer of 75% Nb and 25% Zr", "family": "dipole layers between amorphous silica and largely crystalline hafnia", "design": {"dopant": "Nb", "codopant": "Zr", "share": 25}, "added_cations_1e14_per_cm2": {"Nb": 5.44, "Zr": 1.81}, "method": "Learned potentials made this structure. NEP89 quenched the two films, and PET-MAD relaxed them, and then, with every mass set to 25 u, melted the middle of the stack at 5000 K, held it at 3200 K for 4.5 ps, cooled it to 1400 K in 9 ps and then to 100 K, and relaxed it. r²SCAN at 500 eV (PAW, Γ point, dipole correction) then relaxed it for up to 12 steps, towards 0.12 eV/Å. Atoms tagged 0 stayed where the potentials put them, and those tagged 2 moved as one body. The undoped stacks' and crystalline oxides' values were calculated beforehand in the DFT code, with the same PAW files. A threshold shift is the vacuum step of a blank, which is the same stack with a layer of HfO₂, less this stack's.", "check_against_measurements": "This method missed its check: for six elements, differences between mean shifts were 0.32 V off, where 0.25 was allowed and predicting no change gives 0.44. That supports a large change's direction, and not its size. The other quantities are unchecked. No measured shift was compared for Nb. No measured shift was compared for Zr.", "limits": "There is no silicon channel, gate metal or fixed charge, and the layer was put at the interface by hand. The potentials have no explicit long-range electrostatics. PET-MAD's energies favour large dipoles more than r²SCAN's do, so it probably exaggerates differences between layers. The slab's free faces can set its gap. The melt's height is fixed by an assumed volume for each oxide, which the added thickness mostly repeats.", "note": "This is one small glass. Its step scatters from glass to glass by 0.6 to 1.2 V, depending on the layer, so only the mean of many is a prediction. A state's shares are as the DFT code divides it among the atoms, and another division would give other shares.", "zero_of_the_shifts": "The blank only adds HfO₂ to HfO₂, which should shift nothing, yet its vacuum step lies 0.26 ± 0.05 V from that of the stack with no layer, for an unknown cause. So the zero of these shifts is unsure by about that much, and those from the blank were mostly more negative than the measured ones. This layer's mean shift is negative from the blank and positive from the stack with no layer, so the calculation doesn't show which way it moves a threshold.", "threshold_shift_of_all_cells_V": {"mean": -0.156, "standard_error": 0.06, "cells": 126, "mean_from_the_stack_with_no_layer": 0.112}, "r2SCAN": {"vacuum_step_hafnia_less_silica_eV": -0.493, "slab_gap_eV": 2.713, "highest_filled_state_shares": {"O": 0.95, "Si": 0.0, "Hf": 0.05, "Nb": 0.0, "Zr": 0.0}, "lowest_empty_state_shares": {"O": 0.32, "Si": 0.01, "Hf": 0.01, "Nb": 0.66, "Zr": 0.0}, "threshold_shift_V": -0.597, "largest_force_left_eV_per_angstrom": 0.14, "dopants": {"Nb": {"effective_coordination_number": 4.46, "oxygen_bond_angstrom": 1.899, "share_of_its_oxygens_on_Si": 0.17, "share_of_its_oxygens_on_Hf": 0.58}, "Zr": {"effective_coordination_number": 5.17, "oxygen_bond_angstrom": 2.073, "share_of_its_oxygens_on_Si": 0.0, "share_of_its_oxygens_on_Hf": 0.82}}, "Si_O_Si_bridges": 46, "oxygens_on_one_Si": 4, "O_O_bonds": 0}, "structure_from_the_learned_potentials": {"cell_angstrom": [10.5, 10.5, 30.0], "elements": "O O O Si O O Si Si O O O O O O Si O O Si Si O O O Si O O Si Si Si Si O O O Si Si O O O O O O O O O Si O Si O O O O O O Si Si Si O Si O Si O Si O O Si O Si Si O O O O O O O Hf Hf O O O Hf O O O Hf O Hf Hf O O O O Hf O Hf O O Hf O Hf O Hf O O Hf O Hf O O O O O O Hf O O O O Hf Hf Hf O O O O O Hf O Hf O O O Hf Hf Hf O O Hf O Hf O O O O O Nb O Zr O O O O O O O Zr Nb O O O O Nb O Nb O Nb O O O Nb O O", "tags": "010101000100110001111001111100000010100001110011001100111000000011110011212111122111122221111111211112222122122221112211222111121211211221221121111111111111111111111111111", "positions_angstrom": [[1.491, 1.993, 8.868], [2.005, 4.161, 10.196], [9.067, 2.102, 5.363], [4.894, 8.066, 11.943], [9.126, 8.83, 7.52], [2.299, 5.748, 12.186], [10.117, 4.784, 8.244], [3.852, 3.66, 6.532], [1.049, 8.034, 7.587], [4.871, 8.407, 10.354], [8.272, 7.332, 5.52], [5.706, 0.946, 8.089], [7.174, 2.285, 9.688], [0.66, 10.008, 9.001], [5.2, 6.271, 7.146], [8.322, 10.027, 5.325], [3.523, 3.583, 8.092], [0.859, 0.831, 9.854], [1.683, 4.331, 11.767], [9.846, 8.032, 15.853], [9.061, 9.337, 11.864], [2.605, 4.09, 5.619], [10.39, 8.672, 8.523], [1.842, 0.661, 11.166], [9.05, 6.523, 11.796], [7.272, 2.698, 11.245], [8.642, 0.223, 11.11], [9.408, 4.997, 11.328], [1.323, 4.971, 5.994], [8.034, 4.657, 5.716], [4.728, 7.453, 6.14], [4.507, 6.543, 8.594], [7.152, 0.854, 8.841], [3.943, 8.838, 6.436], [2.475, 7.445, 10.082], [4.949, 4.838, 6.442], [9.922, 4.884, 9.812], [9.481, 3.463, 7.54], [6.614, 1.457, 5.644], [8.233, 0.871, 7.622], [0.058, 4.29, 5.254], [7.607, 10.245, 9.924], [3.811, 9.386, 15.553], [3.818, 7.85, 9.24], [1.112, 4.947, 7.622], [1.286, 8.006, 5.974], [9.89, 1.084, 10.497], [3.698, 2.199, 10.361], [4.82, 10.1, 6.009], [6.773, 6.34, 7.407], [8.085, 4.105, 11.503], [9.889, 7.873, 9.811], [9.26, 3.594, 5.923], [5.319, 1.043, 6.499], [2.71, 2.996, 9.316], [5.597, 6.606, 12.232], [3.005, 1.652, 11.733], [9.29, 6.03, 7.605], [9.034, 8.709, 5.896], [0.013, 8.662, 5.246], [8.076, 6.075, 6.523], [2.578, 8.879, 5.586], [1.52, 6.485, 5.497], [8.101, 0.973, 5.999], [5.499, 9.312, 12.733], [2.19, 7.286, 11.685], [9.78, 7.937, 11.414], [0.757, 7.915, 12.062], [3.565, 8.89, 8.015], [4.25, 2.17, 6.103], [3.845, 1.177, 13.011], [7.917, 1.392, 11.983], [6.978, 5.371, 24.047], [7.048, 3.869, 20.787], [4.266, 5.608, 24.147], [4.715, 8.633, 20.634], [9.028, 2.946, 14.896], [6.115, 10.054, 20.421], [6.786, 2.451, 16.093], [4.382, 1.705, 24.187], [8.29, 0.256, 24.189], [3.535, 8.888, 19.046], [2.416, 3.874, 20.794], [7.874, 8.286, 16.54], [2.117, 0.824, 20.59], [7.047, 7.298, 23.361], [1.484, 3.564, 22.578], [5.344, 7.321, 24.58], [0.063, 3.488, 24.166], [5.281, 6.742, 20.014], [2.683, 6.108, 18.882], [7.927, 4.284, 16.24], [10.087, 0.892, 15.928], [10.092, 10.348, 17.711], [8.232, 1.467, 21.754], [6.99, 4.827, 14.326], [9.64, 9.078, 23.982], [2.927, 7.053, 21.181], [3.818, 5.355, 20.445], [8.929, 0.684, 19.177], [8.382, 2.542, 19.943], [8.106, 8.056, 24.754], [8.393, 6.181, 22.216], [9.256, 5.108, 23.741], [5.773, 1.954, 22.754], [2.099, 2.32, 19.352], [2.796, 2.114, 23.105], [4.976, 5.395, 22.332], [8.837, 8.852, 18.278], [2.412, 5.02, 23.584], [3.06, 10.497, 24.346], [8.565, 9.012, 22.272], [6.468, 3.876, 22.599], [10.011, 4.964, 15.999], [3.489, 9.49, 22.004], [7.757, 6.309, 16.648], [10.339, 6.768, 24.227], [4.255, 8.935, 23.816], [6.373, 6.268, 18.33], [7.123, 10.252, 18.724], [4.713, 3.655, 24.662], [5.574, 0.016, 24.307], [8.101, 3.295, 23.645], [0.684, 1.548, 18.171], [4.656, 6.262, 17.053], [9.514, 5.864, 20.448], [1.279, 9.216, 17.96], [9.467, 1.8, 23.524], [6.485, 4.314, 17.666], [0.288, 0.35, 24.134], [4.203, 4.062, 18.822], [5.337, 2.506, 17.633], [6.91, 0.115, 22.681], [1.683, 7.753, 19.397], [9.792, 3.931, 20.063], [2.959, 7.348, 24.042], [1.769, 0.218, 22.613], [6.425, 8.314, 17.993], [1.375, 6.825, 22.835], [5.88, 8.769, 22.414], [0.397, 1.874, 22.09], [0.185, 5.153, 22.207], [0.917, 8.794, 22.95], [6.673, 1.868, 18.963], [3.261, 5.121, 17.213], [1.656, 3.86, 17.658], [3.579, 10.115, 17.42], [2.02, 6.297, 16.187], [7.974, 6.278, 19.41], [7.97, 10.444, 16.684], [3.451, 1.561, 18.098], [6.416, 8.724, 15.182], [4.489, 1.295, 15.417], [5.446, 0.207, 17.546], [0.226, 2.861, 16.582], [8.129, 1.358, 15.352], [0.141, 6.592, 18.44], [5.897, 3.214, 11.935], [4.058, 3.659, 16.196], [8.973, 3.118, 17.567], [5.82, 4.839, 12.987], [3.36, 8.028, 12.485], [3.507, 2.613, 14.553], [0.123, 4.361, 12.181], [0.214, 6.554, 16.592], [4.261, 4.327, 13.746], [0.421, 7.32, 20.859], [2.345, 3.014, 12.481], [5.301, 9.989, 14.506], [6.897, 0.617, 14.185], [1.818, 2.52, 15.116]]}, "structure_after_r2SCAN": {"cell_angstrom": [10.5, 10.5, 30.0], "elements": "O O O Si O O Si Si O O O O O O Si O O Si Si O O O Si O O Si Si Si Si O O O Si Si O O O O O O O O O Si O Si O O O O O O Si Si Si O Si O Si O Si O O Si O Si Si O O O O O O O Hf Hf O O O Hf O O O Hf O Hf Hf O O O O Hf O Hf O O Hf O Hf O Hf O O Hf O Hf O O O O O O Hf O O O O Hf Hf Hf O O O O O Hf O Hf O O O Hf Hf Hf O O Hf O Hf O O O O O Nb O Zr O O O O O O O Zr Nb O O O O Nb O Nb O Nb O O O Nb O O", "tags": "010101000100110001111001111100000010100001110011001100111000000011110011212111122111122221111111211112222122122221112211222111121211211221221121111111111111111111111111111", "positions_angstrom": [[1.491, 1.993, 8.868], [1.962, 4.224, 10.153], [9.067, 2.102, 5.363], [4.955, 7.911, 12.048], [9.126, 8.83, 7.52], [2.401, 5.734, 12.172], [10.117, 4.784, 8.244], [3.852, 3.66, 6.532], [1.049, 8.034, 7.587], [4.94, 8.292, 10.446], [8.272, 7.332, 5.52], [5.706, 0.946, 8.089], [7.18, 2.276, 9.696], [0.619, 10.028, 8.993], [5.2, 6.271, 7.146], [8.322, 10.027, 5.325], [3.523, 3.583, 8.092], [0.858, 0.839, 9.867], [1.681, 4.362, 11.747], [10.492, 7.424, 15.924], [9.107, 9.328, 11.835], [2.605, 4.09, 5.619], [10.39, 8.672, 8.523], [1.868, 0.646, 11.14], [8.985, 6.542, 11.752], [7.29, 2.67, 11.261], [8.646, 0.215, 11.119], [9.389, 5.019, 11.323], [1.323, 4.971, 5.994], [8.034, 4.657, 5.716], [4.728, 7.453, 6.14], [4.507, 6.543, 8.594], [7.152, 0.854, 8.841], [3.943, 8.838, 6.436], [2.505, 7.499, 10.11], [4.949, 4.838, 6.442], [9.882, 4.868, 9.802], [9.481, 3.463, 7.54], [6.614, 1.457, 5.644], [8.233, 0.871, 7.622], [0.058, 4.29, 5.254], [7.622, 10.24, 9.91], [4.484, 8.782, 15.795], [3.862, 7.861, 9.278], [1.112, 4.947, 7.622], [1.286, 8.006, 5.974], [9.887, 1.103, 10.52], [3.67, 2.271, 10.365], [4.82, 10.1, 6.009], [6.773, 6.34, 7.407], [8.13, 4.051, 11.526], [9.937, 7.844, 9.802], [9.26, 3.594, 5.923], [5.319, 1.043, 6.499], [2.682, 3.033, 9.319], [5.561, 6.415, 12.376], [2.965, 1.717, 11.734], [9.29, 6.03, 7.605], [9.034, 8.709, 5.896], [0.013, 8.662, 5.246], [8.076, 6.075, 6.523], [2.578, 8.879, 5.586], [1.52, 6.485, 5.497], [8.101, 0.973, 5.999], [5.725, 9.017, 12.926], [2.238, 7.282, 11.716], [9.797, 7.916, 11.405], [0.766, 7.836, 12.074], [3.565, 8.89, 8.015], [4.25, 2.17, 6.103], [3.93, 1.229, 12.896], [7.872, 1.338, 12.003], [7.559, 4.883, 24.217], [7.587, 3.369, 20.946], [4.847, 5.12, 24.317], [5.293, 8.092, 20.829], [9.479, 2.46, 14.875], [6.664, 9.506, 20.518], [7.201, 1.964, 16.156], [4.964, 1.218, 24.357], [8.871, -0.231, 24.359], [4.149, 8.349, 19.22], [2.968, 3.414, 20.952], [8.552, 7.769, 16.651], [2.757, 0.422, 20.762], [7.629, 6.811, 23.531], [2.065, 3.076, 22.748], [5.926, 6.833, 24.75], [0.645, 3.0, 24.336], [5.871, 6.221, 20.137], [3.308, 5.605, 19.006], [8.383, 3.804, 16.246], [10.68, 0.442, 16.103], [10.686, 9.912, 17.9], [8.799, 0.982, 21.928], [7.185, 4.446, 14.428], [10.222, 8.591, 24.152], [3.514, 6.537, 21.324], [4.403, 4.846, 20.596], [9.478, 0.173, 19.358], [8.914, 2.017, 20.14], [8.688, 7.569, 24.924], [8.974, 5.693, 22.386], [9.838, 4.62, 23.911], [6.354, 1.467, 22.924], [2.742, 1.872, 19.485], [3.378, 1.627, 23.275], [5.558, 4.907, 22.502], [9.496, 8.346, 18.388], [2.993, 4.533, 23.754], [3.642, 10.009, 24.516], [9.146, 8.524, 22.442], [7.049, 3.389, 22.769], [10.525, 4.38, 16.14], [4.051, 8.98, 22.173], [8.362, 5.794, 16.766], [10.921, 6.28, 24.397], [4.837, 8.447, 23.986], [6.99, 5.788, 18.467], [7.694, 9.73, 18.831], [5.295, 3.168, 24.832], [6.155, -0.472, 24.477], [8.682, 2.807, 23.815], [1.23, 1.138, 18.391], [5.264, 5.712, 17.184], [10.084, 5.372, 20.618], [1.916, 8.79, 18.131], [10.049, 1.312, 23.694], [7.085, 3.819, 17.811], [0.87, -0.137, 24.304], [4.737, 3.476, 18.999], [5.926, 2.017, 17.814], [7.491, -0.373, 22.851], [2.272, 7.241, 19.531], [10.293, 3.445, 20.14], [3.54, 6.861, 24.212], [2.351, -0.269, 22.783], [7.061, 7.812, 18.073], [1.957, 6.338, 23.005], [6.462, 8.282, 22.584], [0.962, 1.392, 22.258], [0.753, 4.652, 22.36], [1.499, 8.307, 23.12], [7.228, 1.339, 19.139], [3.839, 4.614, 17.333], [2.222, 3.405, 17.795], [4.151, 9.566, 17.621], [2.619, 5.736, 16.256], [8.574, 5.838, 19.563], [8.603, 9.925, 16.842], [4.024, 1.025, 18.182], [7.115, 8.084, 15.226], [5.003, 0.716, 15.236], [6.051, -0.269, 17.563], [0.788, 2.379, 16.746], [8.689, 0.927, 15.56], [0.779, 6.105, 18.532], [5.922, 3.175, 11.959], [4.626, 3.104, 16.353], [9.395, 2.447, 17.474], [5.911, 4.663, 13.175], [3.404, 8.029, 12.526], [3.996, 2.137, 14.684], [0.136, 4.516, 12.19], [0.812, 5.958, 16.691], [4.413, 4.011, 13.951], [1.015, 6.819, 20.992], [2.196, 3.001, 12.421], [5.958, 9.413, 14.76], [7.588, 0.017, 14.378], [2.31, 2.035, 15.253]]}, "run_times": ["melt and quench of 2 cells with the learned potential PET-MAD, 64 runs (171 atoms): 4,089 to 6,558 s each on 4 vCPUs (AMD EPYC).", "r²SCAN relaxation, 128 runs (171 atoms): 105 to 1,025 s each on 16 vCPUs (AMD EPYC, Intel Xeon).", "HSE06 single point, 4 runs (171 atoms): 503 to 756 s each on 16 vCPUs (AMD EPYC)."]}